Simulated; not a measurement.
{"material": "amorphous Si₄₆Ge₂₉Al₁₃B₁₂ oxide", "family": "silicate glasses and oxynitrides", "design": {"base": "Si", "second": "B", "second_percent": 12, "third": "Ge", "third_percent": 29, "fourth": "Al", "fourth_percent": 13, "nitrogen": 0}, "nominal_atomic_percent": {"Al": 4.52, "B": 4.17, "Ge": 10.09, "O": 65.22, "Si": 16.0}, "method": "One cell of this glass, which learned potentials quenched from the melt and DFT then relaxed. One cell's values scatter about the glass's. Springs kept the hot anions from pairing. So fast a quench leaves more disorder than a real glass has, and the composition may really crystallise or unmix. VASP then calculated the cells in r²SCAN+rVV10 at one k-point, without spin. A learned potential proposes how the ions follow a strain or a field, and directions in which it slides are pinned. That can leave one cell's modulus a fifth too high. The moduli are Voigt's averages, an upper bound. Neighbours are counted within 1.32 times the cation's usual distance to its three nearest anions, and their means are over the cations. The mean bond length averages each kind of bond's median. The formation energy is from the elements' crystals and molecules, with no correction. The electrons' responses are plain r²SCAN's. The spectrum is of independent electrons on a finer mesh, with the empty bands raised by HSE06's shift. Tauc's line is fitted where α is 30,000 to 100,000 per cm, and no gap is given where it ends well below the cells' lowest transitions. The index is at 633 nm, from ε∞ in a finite field, with that spectrum's dispersion.", "check_against_measurements": {"summary": "Against measurements on dense films and bulk glasses of oxides and oxynitrides, this method's mean error, and its root-mean-square error in a change, were: density 1% low and 5% (45 cases); Young's modulus 18% low and 21% (29 cases); index 1% high and 3% (34 cases); dielectric constant κ 3% low and 37% (76 cases); Tauc gap 13% low and 23% (31 cases, and 1 with no value). Over amorphous materials of all sorts, they were 1% high and 2% for 50 bond lengths, and 1% high and 13% for 53 coordination numbers. No formation energy or thermal conductivity was compared.", "properties": {"density": {"bar": "met", "least_change_taken_as_resolved": "12%"}, "Young's modulus": {"bar": "missed, with an error in a change of 21% (23% among films), against a bar of 11% and 64% for predicting no change", "least_change_taken_as_resolved": "26%"}, "refractive index": {"bar": "missed, with an error in a change of 4.1% among films, against a bar of 3.5% and 19% for predicting no change", "least_change_taken_as_resolved": "7%"}, "dielectric constant κ": {"bar": "missed, with an error in a change of 37% (45% among films), against a bar of 15% and 90% for predicting no change", "least_change_taken_as_resolved": "57%"}, "Tauc gap": {"bar": "missed, with an error in a change of 23%, against a bar of 9% and 39% for predicting no change", "least_change_taken_as_resolved": "26%"}, "mean bond length": {"bar": "missed, with an error in a change of 2.7% among films, against a bar of 2% and 22% for predicting no change", "least_change_taken_as_resolved": "4%"}, "mean coordination number": {"bar": "missed, with an error in a change of 13% (15% among films), against a bar of 10% and 69% for predicting no change", "least_change_taken_as_resolved": "17%"}}}, "atoms_in_the_cell": {"Al": 4, "B": 4, "Ge": 10, "O": 64, "Si": 16}, "density_g_per_cm3": 2.833, "youngs_modulus_gpa": 54.542, "mean_coordination": 3.853, "mean_bond_length_angstrom": 1.648, "formation_energy_ev_per_atom": -2.53, "static_dielectric_constant": 4.98, "refractive_index": 1.553, "tauc_gap_ev": 5.466, "bulk_modulus_gpa": 29.239, "shear_modulus_gpa": 22.934, "electronic_dielectric_constant": 2.378, "hse06_gap_between_levels_at_gamma_ev": 5.306, "failures": [], "structure_from_the_learned_potential": {"cubic_cell_side_angstrom": 11.178, "positions_angstrom": {"Al": [[11.036, 3.463, 5.956], [8.559, 8.035, 1.601], [6.798, 1.329, 4.907], [3.316, 7.037, 2.941]], "B": [[3.764, 5.845, 5.613], [6.233, 9.099, 9.103], [6.162, 0.004, 10.478], [10.427, 3.408, 2.218]], "Ge": [[2.098, 8.185, 5.667], [2.569, 1.044, 7.621], [3.09, 4.97, 10.916], [7.301, 6.749, 10.326], [10.551, 9.092, 10.579], [8.297, 9.51, 4.642], [2.442, 8.122, 10.621], [7.625, 3.372, 2.643], [6.313, 0.784, 1.743], [0.3, 7.578, 1.984]], "O": [[9.158, 9.146, 0.336], [3.441, 10.887, 8.389], [5.014, 5.508, 5.277], [9.312, 3.532, 3.055], [7.165, 8.133, 9.26], [0.955, 0.927, 8.248], [1.739, 4.037, 0.284], [3.822, 10.661, 4.114], [3.069, 4.97, 9.187], [7.485, 2.668, 5.74], [3.691, 8.636, 2.495], [0.505, 0.297, 3.415], [8.148, 8.957, 3.013], [0.502, 2.116, 5.237], [7.105, 0.449, 0.214], [6.346, 4.047, 3.576], [4.458, 4.415, 0.617], [7.204, 6.416, 3.975], [10.022, 9.929, 4.893], [9.953, 6.874, 1.707], [3.253, 11.136, 1.631], [3.087, 6.874, 4.846], [3.474, 9.455, 10.939], [7.324, 1.589, 3.02], [2.652, 1.889, 3.738], [3.107, 5.261, 6.642], [7.154, 3.734, 0.998], [7.231, 7.176, 0.804], [0.538, 4.99, 5.718], [5.08, 1.593, 4.931], [2.725, 0.667, 5.983], [5.009, 8.762, 8.59], [0.089, 2.301, 10.284], [5.186, 2.1, 1.458], [0.876, 8.382, 0.308], [10.189, 6.061, 7.633], [4.732, 6.071, 2.804], [8.801, 5.98, 9.917], [7.8, 5.328, 6.24], [5.148, 4.098, 7.803], [10.682, 7.805, 9.403], [6.553, 10.389, 9.457], [2.382, 8.348, 8.895], [11.083, 9.159, 2.569], [5.82, 2.979, 10.094], [5.676, 10.464, 2.302], [11.017, 10.708, 10.13], [7.87, 8.169, 5.759], [7.601, 3.692, 8.277], [3.051, 6.679, 0.163], [7.363, 10.888, 5.092], [10.353, 3.882, 0.948], [2.163, 0.712, 10.597], [1.474, 9.339, 4.576], [9.766, 6.576, 5.069], [11.165, 5.057, 9.86], [1.625, 6.693, 2.586], [0.748, 7.512, 6.468], [3.343, 8.905, 6.602], [0.385, 2.821, 2.681], [2.903, 2.757, 7.774], [9.66, 3.442, 6.873], [4.845, 0.36, 10.683], [6.161, 5.536, 9.767]], "Si": [[5.635, 3.324, 0.489], [8.141, 6.621, 5.304], [0.131, 9.994, 3.927], [6.242, 4.108, 8.991], [10.905, 6.285, 6.204], [3.548, 9.276, 8.158], [3.397, 11.054, 0.033], [4.091, 10.154, 2.634], [10.208, 6.239, 9.226], [8.101, 3.77, 6.727], [0.23, 3.816, 10.89], [5.824, 5.562, 3.842], [3.558, 4.232, 7.837], [0.718, 0.866, 9.858], [3.639, 0.979, 4.684], [1.029, 1.781, 3.767]]}}, "structure_relaxed_by_dft": {"cubic_cell_side_angstrom": 11.127, "positions_angstrom": {"Al": [[11.077, 3.402, 6.019], [8.464, 7.947, 1.615], [6.791, 1.308, 4.882], [3.294, 6.982, 2.897]], "B": [[3.783, 5.885, 5.595], [6.202, 9.069, 9.059], [6.136, 0.025, 10.405], [10.392, 3.427, 2.222]], "Ge": [[2.105, 8.194, 5.616], [2.52, 1.057, 7.585], [3.086, 4.96, 10.885], [7.24, 6.692, 10.268], [10.456, 9.056, 10.549], [8.255, 9.447, 4.641], [2.401, 8.088, 10.581], [7.605, 3.354, 2.654], [6.306, 0.758, 1.732], [0.26, 7.496, 1.996]], "O": [[9.066, 9.068, 0.364], [3.414, 10.863, 8.37], [5.04, 5.549, 5.273], [9.284, 3.529, 3.073], [7.145, 8.116, 9.25], [0.904, 0.868, 8.2], [1.735, 4.019, 0.294], [3.859, 10.602, 4.098], [3.061, 4.988, 9.155], [7.54, 2.62, 5.69], [3.632, 8.588, 2.46], [0.457, 0.321, 3.335], [8.091, 8.898, 3.014], [0.525, 2.07, 5.222], [7.094, 0.453, 0.193], [6.309, 4.007, 3.582], [4.453, 4.397, 0.629], [7.221, 6.36, 3.917], [9.971, 9.901, 4.88], [9.859, 6.792, 1.724], [3.215, 11.098, 1.633], [3.103, 6.888, 4.803], [3.415, 9.44, 10.88], [7.327, 1.557, 3.01], [2.656, 1.856, 3.695], [3.117, 5.314, 6.625], [7.143, 3.721, 1.006], [7.147, 7.082, 0.809], [0.588, 4.935, 5.716], [5.084, 1.613, 4.897], [2.753, 0.667, 5.96], [4.97, 8.707, 8.58], [0.067, 2.332, 10.202], [5.177, 2.084, 1.484], [0.825, 8.291, 0.312], [10.149, 6.04, 7.572], [4.715, 6.027, 2.78], [8.747, 5.934, 9.853], [7.826, 5.263, 6.186], [5.065, 3.956, 7.766], [10.581, 7.814, 9.323], [6.507, 10.38, 9.358], [2.34, 8.319, 8.851], [11.028, 9.089, 2.569], [5.799, 2.939, 10.063], [5.652, 10.374, 2.238], [10.943, 10.686, 10.17], [7.864, 8.087, 5.752], [7.554, 3.646, 8.22], [3.051, 6.667, 0.2], [7.296, 10.805, 5.093], [10.298, 3.89, 0.946], [2.149, 0.773, 10.536], [1.482, 9.384, 4.564], [9.776, 6.523, 4.992], [0.014, 5.095, 9.825], [1.597, 6.618, 2.594], [0.763, 7.489, 6.405], [3.345, 8.888, 6.574], [0.412, 2.861, 2.681], [2.698, 2.817, 7.702], [9.68, 3.395, 6.91], [4.821, 0.375, 10.642], [6.097, 5.498, 9.657]], "Si": [[5.624, 3.302, 0.506], [8.153, 6.559, 5.253], [0.117, 9.974, 3.895], [6.188, 4.046, 8.927], [10.892, 6.243, 6.154], [3.523, 9.249, 8.135], [3.365, 11.039, 0.031], [4.067, 10.096, 2.605], [10.151, 6.234, 9.163], [8.125, 3.717, 6.699], [0.225, 3.831, 10.836], [5.816, 5.537, 3.819], [3.492, 4.234, 7.795], [0.685, 0.88, 9.818], [3.653, 0.975, 4.653], [1.031, 1.777, 3.73]]}}, "run_times": ["melt and quench on the learned potential PET-MAD-S 1.6 (with VASP's single points, to correct its pressure), 6 runs (98 to 103 atoms): 5,359 to 7,446 s each on 4 vCPUs (AMD EPYC).", "r²SCAN+rVV10 relaxation in VASP, 6 runs (98 to 103 atoms): 645 to 4,842 s each on 16 vCPUs (AMD EPYC, Intel Xeon).", "r²SCAN response to a field in VASP, 4 runs (98 to 103 atoms): 2,000 to 2,400 s each on 16 vCPUs (AMD EPYC).", "r²SCAN+rVV10 force constants in VASP, 4 runs (98 to 103 atoms): 884 to 1,801 s each on 16 vCPUs (AMD EPYC, Intel Xeon).", "r²SCAN+rVV10 elastic constants in VASP, 5 runs (98 to 103 atoms): 1,724 to 3,140 s each on 16 vCPUs (AMD EPYC).", "HSE06 levels in VASP, 4 runs (98 to 103 atoms): 164 to 216 s each on 16 vCPUs (AMD EPYC, Intel Xeon).", "r²SCAN optical spectrum in VASP, 4 runs (98 to 103 atoms): 489 to 977 s each on 16 vCPUs (AMD EPYC).", "r²SCAN response to a field in VASP (again, by damped steps, as the Born charges had missed their sum rule), 2 runs (98 to 103 atoms): 3,155 to 5,095 s each on 16 vCPUs (AMD EPYC).", "r²SCAN+rVV10 elastic constants in VASP, with no result: 1,540 s on 16 vCPUs (AMD EPYC)."]}